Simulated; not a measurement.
{"formula": "Ba2SrZn2Ge2", "space_group": "R-3m", "property": "orbital make-up of the electronic states", "method": {"name": "r²SCAN+rVV10, with Löwdin's projections of the states", "program": "our DFT code", "known_error": "In our tests on 61 crystals, our DFT code and VASP agreed within 0.05 eV on a centre and 1 point on a share nine times in ten, but another choice of orbitals often changes a share by 10 to 60% of itself, and typically moves a centre by 0.1 eV, or by 0.3 for an early metal's d and 0.7 for a metal's p."}, "notes": ["Our DFT code projects the states on free atoms' orbitals, made orthogonal by Löwdin's method, and our own script averages over energy, so counts and shares are approximate.", "A shell's centre is the mean energy of the middle 80% of its filled states, over all its element's atoms, and its marks are the means around their 10% and 90% points. Its count includes its share of the bonds, so a formally empty shell has one too.", "In our tests against measurement (in arXiv:1505.05245 and arXiv:2007.11150), r²SCAN put the d states of Zn and Cd 1.6 to 3.2 eV too high.", "Energies are from the Fermi level, and states are counted down to −17 eV. A shell may have gaps between its marks, so its centre is a mean and needn't be a level. Weight in a distant band can pull a mark far out, and the centre too.", "Densities of states are of both spins, and are converged to about 5%, except beside narrow peaks and in dips. Those at the Fermi level are averaged over about 0.1 eV, so beside a steep edge they take in its tail.", "The rest of the states lies in shells that aren't named, such as most elements' outer s, or in no orbital, as between the atoms. Most metals' empty p shells aren't projected on, so their neighbours' counts and shares take in part of that weight.", "The empty d shells of Ba and Sr are projected on for the shares, and not for the counts.", "The d shells of Ba and Sr are wide enough to take in part of the neighbours' states, so their weight at the Fermi level can be too high.", "These states are calculated without spin–orbit coupling, which would split Ba 5p."], "values": {"filled_shells": {"Ba 5p": {"electrons_per_atom": 6.0, "centre_eV": -14.34, "lower_mark_eV": -14.6, "upper_mark_eV": -14.2}, "Zn 3d": {"electrons_per_atom": 10.0, "centre_eV": -7.57, "lower_mark_eV": -7.8, "upper_mark_eV": -7.3}, "Ge 4s": {"electrons_per_atom": 1.7, "centre_eV": -8.44, "lower_mark_eV": -9.5, "upper_mark_eV": -4.4}, "Ge 4p": {"electrons_per_atom": 4.3, "centre_eV": -2.16, "lower_mark_eV": -5.2, "upper_mark_eV": -0.9}}, "states_at_the_fermi_level_per_eV_per_atom": 0.41, "mean_states_per_eV_per_atom_in_ranges_from_the_fermi_level": {"−1.5 to 0 eV": 0.53, "−0.3 to 0 eV": 0.43, "0 to 0.3 eV": 0.54, "0 to 1.5 eV": 0.71}, "shares_at_the_fermi_level_percent": {"Ba 5d": 61, "Sr 4d": 12, "Ge 4p": 6, "the rest": 20}, "states_at_the_fermi_level_per_eV_per_atom_of_its_element": {"Ba 5d": 0.87, "Sr 4d": 0.33, "Zn 3d": 0.003, "Ge 4s": 0.003, "Ge 4p": 0.087}}, "structure": {"cell": {"a": 4.357, "c": 40.322}, "sites": [["Ba", "6c", 0, 0, 0.1136], ["Sr", "3a", 0, 0, 0], ["Zn", "6c", 0, 0, 0.389], ["Ge", "6c", 0, 0, 0.2774]], "relaxed_in": "r²SCAN+rVV10", "starting_structure": "a calculated one from the Alexandria database"}, "ground_state": {"method": "r²SCAN+rVV10", "program": "our DFT code", "energy_above_hull_meV_per_atom": 61, "magnetic_order": "none"}, "notes_on_the_results": {"notes": ["Within 1.5 eV of the Fermi level the density of states, per eV and atom and averaged over about 0.1 eV, is highest (1.10) at −1.25 eV. It stays above half of that from −1.88 to −1.07 eV, which reaches beyond those 1.5 eV. Within 1.5 eV of the Fermi level it is lowest (0.20) at −0.80 eV."]}, "run_times": {"this_property": ["Our DFT code, r²SCAN+rVV10 single point with density of states, 2 runs (7 atoms, 10×10×10 k-mesh, 18×18×18 k-mesh for the density of states): 40 to 49 s each on 16 vCPUs (AMD EPYC).", "Of these, the runs added for the analysis of the shells (methods run: r²SCAN+rVV10) used 13 vCPU-minutes.", "Of these, the runs added for the analysis of the Fermi level (methods run: r²SCAN+rVV10) used 11 vCPU-minutes.", "A calculation may also rest on runs that weren't added for it."]}}